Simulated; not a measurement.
{"formula": "SrAu2O4", "space_group": "I4_1/a", "property": "point defect", "of": {"defect": "Y on Sr's site"}, "method": {"name": "HSE06 supercell at one k-point, with the atoms held where r²SCAN left them after a search in PBEsol, and corrected for its size", "program": "VASP 6.6.1, with our DFT code for the band gap and the permittivities, and pydefect 0.10.1 for the correction", "known_error": "Twenty donors' levels were 0.13 eV from measured ones on average, but the eight deeper than 0.1 eV were 0.3 off and the worst 1.2."}, "notes": ["Charges from +1 to −1 were calculated, in a supercell of 70 atoms whose images lie 10.2 Å apart. There, at one mean-value k-point, away from Γ, VASP relaxed ten defect structures with PBEsol, and then, with r²SCAN, the best at each charge that the defect held. A relaxation stops, often at its first step in the second functional, once it is predicted to gain under 4 meV more in the first or 8 meV in the second, and that gain is counted. One that runs out of steps may have up to 50 meV left. The size correction (after Kumagai and Oba) uses a static permittivity of 8.9 to 10.8 by axis.", "Only the nearest neighbours are listed, so longer bonds may be left out.", "The remaining notes are on the crystal's structure and ground state.", "In our tests on compounds of Rh, Ir, Pd, Pt or Au with oxygen or a halogen, the gap in r²SCAN was typically 30 to 50% narrower than HSE06's, which may itself be too wide.", "With spin–orbit coupling a gap in r²SCAN is usually too narrow, so it needn't be nearer the real one than the gap without."], "caution": "Some of these results are doubtful; see the notes after them.", "values": {"host_band_gap_eV": 3.25, "stable_charges": [1, 0], "further_charges_may_be_stable": true, "transition_levels": [{"charges": "+1/0", "above_valence_band_eV": 2.69, "below_conduction_band_eV": 0.56}]}, "structure": {"origin_choice": 2, "cell": {"a": 6.213, "c": 10.188}, "sites": [["Sr", "4a", 0, 0.25, 0.125], ["Au", "8d", 0, 0, 0.5], ["O", "16f", 0.151, 0.4692, 0.3268]], "relaxed_in": "r²SCAN", "starting_structure": "a measured one from the Crystallography Open Database"}, "ground_state": {"method": "r²SCAN", "program": "our DFT code", "energy_above_hull_meV_per_atom": 0, "magnetic_order": "none"}, "notes_on_the_results": {"notes": ["VASP then ran HSE06 on two of the defect's structures and on the perfect cell, with the atoms held. Those are the states that were stable in r²SCAN or might become so, and the hybrid hasn't tested any other charge. The valence-band top is the perfect cell's highest level, moved by r²SCAN's step from its k-point to the true top, and the gap of 3.3 eV is HSE06's by our DFT code. These values leave out spin–orbit coupling, which narrows the ground state's gap by 0.11 eV.", "As the Fermi level rises through the gap, the defect's charge goes from +1 to 0. (+1/0) lies 2.69 eV above the valence-band top and 0.56 eV below the conduction-band bottom. No negative state was found to be stable in the gap (but no starting structure put a second electron into the first one's distortion).", "Counting from the valence-band top, the study from r²SCAN's energies, in the same gap, has (+1/0) at 2.53 eV. That study's energy at a charge of 0 isn't plain r²SCAN's, whose self-interaction tends to spread a carrier. The trapped electron's energy is taken from its orbital, as calculated in the same structure without that carrier. Not all of that study's levels are settled.", "At a charge of +1, it has 8 O at 2.40 to 2.51 Å, where Sr had 8 O at 2.61 to 2.64 Å. At a charge of 0, with one unpaired electron and 50% of the atoms' spin on one Au, it has 8 O at 2.32 to 2.55 Å, where Sr had 8 O at 2.61 to 2.64 Å.", "With self-interaction taken out, the study in r²SCAN traps an electron 0.72 eV from the conduction-band bottom, at a charge of 0. Methods can differ by half an eV or more on such a carrier, even on one structure.", "At a charge of −1 the extra electrons spread widely from each of the search's usual starting structures that settled in PBEsol, whose conduction band lies too low. So four distorted starting structures were relaxed again at a k-point where that band lies 0.13 eV higher. None gave a settled structure with those electrons localised in the gap. A DX centre isn't ruled out.", "HSE06 often makes so wide a gap too narrow, by a few tenths of an eV or, in the widest, by over 2 eV, so levels may lie further from one edge or both than is given, and one just inside the true gap may be missed."]}, "run_times": {"this_property": ["Our DFT code, r²SCAN single point (14 atoms, 4×4×4 k-mesh): 8 s on 4 vCPUs (AMD EPYC).", "Our DFT code, HSE06 single point with band energies (14 atoms, 4×4×4 k-mesh, bands at 2 k-points): 44 s on 16 vCPUs (AMD EPYC).", "Our DFT code, r²SCAN single point with band energies (14 atoms, 5×5×5 k-mesh, bands at 4 k-points): 10 s on 4 vCPUs (AMD EPYC).", "Our DFT code, r²SCAN DFPT Γ-point phonons, permittivity and Born charges with their ground state (14 atoms, 75 k-points, further k-points of its own for the field's response): 20 s on 16 vCPUs (AMD EPYC).", "pydefect, finite-size charge corrections, 17 runs: 2 to 3 s each on 4 vCPUs (AMD EPYC), summing to 39 s.", "Its runs, timed or not, include those on the perfect crystal, and the semilocal search for the defect's structures."]}}